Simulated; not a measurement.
{"formula": "Rb3ScBi2", "space_group": "Ibam", "property": "relaxed structure and formation energy", "method": {"name": "r²SCAN+rVV10", "program": "our DFT code"}, "notes": ["A learned potential took the relaxation's first steps, and DFT finished it. No distortion of lower symmetry was looked for, except any that an order of spins or orbitals brings, so the crystal may be unstable against one.", "The values with spin–orbit coupling rest on a further run, with no atom moved. All the others leave it out. In our tests on six compounds, our DFT code and VASP differed by 0.01 eV per atom on average in the coupling's effect on the formation energy.", "The hull is built from a list of measured and predicted phases of these elements, in the same method. Most of those were relaxed by a learned potential and then loosely by DFT, which in a few left the potential's cell as it was.", "In our tests the cohesive energies of 22 transition metals missed by 0.4 eV per atom on average, and a compound carries its elements' errors in proportion.", "Without spin–orbit coupling, which lowers free atoms of Tl, Pb, Bi and Po, the cohesive energy is too high.", "A label such as Rb1 counts that element's sites, in the structure's order.", "The formation energy is relative to bcc Rb, hcp Sc (ferromagnetic in r²SCAN+rVV10, unlike the real metal; the moments lower that metal by about 40 meV per Sc atom) and rhombohedral Bi.", "Our list of phases has no other structure of this formula, so none was compared.", "Without spin–orbit coupling, the gap in r²SCAN+rVV10 of a compound of Pb, Bi or Po can be far wider than the real one, as it is in PbTe and Bi₂Te₃.", "With spin–orbit coupling a gap in r²SCAN+rVV10 is usually too narrow, so it needn't be nearer the real one than the gap without."], "structure": {"cell": {"a": 8.775, "b": 16.342, "c": 7.477}, "sites": [["Rb", "4a", 0, 0, 0.25], ["Rb", "8j", 0.2122, 0.3183, 0], ["Sc", "4b", 0.5, 0, 0.25], ["Bi", "8j", 0.1875, 0.5968, 0]], "relaxed_in": "r²SCAN+rVV10", "before_relaxation": {"source": "a guess, made by putting other elements into another crystal's structure, and relaxing or resizing it with learned potentials", "space_group": "Ibam", "cell": {"a": 8.691, "b": 16.529, "c": 7.518}, "sites": [["Rb", "4a", 0, 0, 0.25], ["Rb", "8j", 0.2242, 0.321, 0], ["Sc", "4b", 0.5, 0, 0.25], ["Bi", "8j", 0.1886, 0.5984, 0]]}}, "values": {"formation_energy_eV_per_atom": -0.643, "energy_above_hull_meV_per_atom": 0, "cohesive_energy_eV_per_atom": 2.61, "band_gap_eV": 0.75, "gap_is_direct": true, "least_direct_gap_eV": 0.75, "density_g_per_cm3": 4.46, "volume_Å3_per_atom": 44.68, "magnetic_order": "none", "formation_energy_with_spin_orbit_eV_per_atom": -0.628, "band_gap_with_spin_orbit_eV": 0.59, "least_direct_gap_with_spin_orbit_eV": 0.59, "dimensions_of_bonding": 3, "is_polar": false, "nearest_neighbours_Å": {"Sc–Bi": 2.95, "Rb–Bi": 3.68}, "neighbours": {"Rb1": "4 Bi at 3.68 Å and 6 Rb (2 at 3.74 and 4 at 4.32 Å)", "Rb2": "4 Bi (1 at 3.73, 1 at 3.77 and 2 at 3.99 Å), 2 Sc at 3.97 Å and 4 Rb (2 at 4.32 and 2 at 4.40 Å) [1 more Bi at 4.56 Å]", "Sc": "4 Bi at 2.95 Å, 2 Sc at 3.74 Å and 4 Rb at 3.97 Å", "Bi": "2 Sc at 2.95 Å (79° apart) and 6 Rb at 3.68 to 3.99 Å [1 more Rb at 4.56 Å]"}, "lowest_mixture_of_other_formulas": [{"formula": "Rb3Bi", "space_group": "Fm-3m", "share_of_atoms": 0.667, "formation_energy_eV_per_atom": -0.48, "structure_is_from": "the Materials Project"}, {"formula": "ScBi", "space_group": "P6_3/mmc", "share_of_atoms": 0.333, "formation_energy_eV_per_atom": -0.864, "structure_is_from": "our own calculations"}], "energy_above_that_mixture_meV_per_atom": -35}, "notes_on_the_results": {"notes": ["No moments survive from a start with parallel spins.", "The band gap is direct, at Γ.", "Spin–orbit coupling changes the gap by at most a third, and on average narrows the direct gaps by under a third of the least one, so the bands are taken not to be inverted by it."], "on_the_method": {"known_error": "On compounds with a large volume per atom in our tests, it missed measured formation enthalpies by 0.06 eV per atom and volumes by 1.7% on average. Its competing phases and elements may have used any of our builds. Put on one zero, their energies agreed within 0.13 meV per atom in nine of ten, but about one magnetic run in fifty ended in another state."}}, "run_times": {"relaxation_and_ground_state": ["The learned potential PET-MAD, first guess at the structure, which DFT may not use (12 atoms): 15 s on 4 vCPUs (AMD EPYC).", "Our DFT code, r²SCAN+rVV10 single point, 2 runs (12 atoms): 22 s (32 k-points) and 25 s (16 k-points, spin-polarised) on 4 vCPUs (Intel Xeon).", "Our DFT code, r²SCAN+rVV10 single point (12 atoms, 128 k-points): 5 s on 16 vCPUs (AMD EPYC).", "Our DFT code, r²SCAN+rVV10 relaxation, 2 runs (12 atoms): 12 s (75 k-points, 2 steps) and 16 s (32 k-points, 6 steps) on 16 vCPUs (Intel Xeon).", "Our DFT code, r²SCAN+rVV10 single point with band energies (12 atoms, 48 k-points, bands at 62 k-points): 8 s on 16 vCPUs (AMD EPYC).", "Our DFT code, r²SCAN+rVV10 single point with band energies (12 atoms, 48 k-points, bands at 4 k-points): 28 s on 4 vCPUs (Intel Xeon).", "Our DFT code, r²SCAN+rVV10+SOC single point with band energies, 2 runs (12 atoms, 32 k-points): 12 s (bands at 8 k-points) and 18 s (with a search for the band edges over many further k-points) on 16 vCPUs (AMD EPYC).", "Together these used 25 vCPU-minutes."]}}